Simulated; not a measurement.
{"formula": "InVO4", "space_group": "C2/m", "property": "dielectric response", "method": {"name": "r²SCAN perturbation theory, at 0 K", "program": "dft", "known_error": "In our tests against measurements, in r²SCAN, electronic permittivities over 5, in transition metals' compounds, were typically 16% too high (12 crystals)."}, "notes": ["The indices and the reflectance, at normal incidence, hold well below the gap and above the vibrations, and the polarisability is by Clausius and Mossotti's relation. A single permittivity is a mean over directions, and the single index and the reflectance follow from the mean electronic permittivity. The principal indices are listed lowest first, and the birefringence is their spread.", "Tensors have x along a and y in the plane of a and b, and a Born tensor is that of the atom at its site's listed position, with a row for each direction of the field. An element's sites are numbered in the structure's order.", "The listed frequencies are harmonic, at Γ and transverse, with each degenerate set given once, and a negative one is imaginary. Stability away from Γ wasn't calculated.", "The remaining notes are on the crystal's structure and ground state.", "A crystal with this formula and space group has been made, but this one began from another, predicted structure, and needn't have the same arrangement of atoms.", "In our tests on thirteen oxides of pentavalent V, the gap in r²SCAN was from 13% narrower than the measured one to 30% wider, and more often wider."], "caution": "Some of these results are doubtful; see the notes after them.", "structure": {"cell": {"a": 12.863, "b": 3.71, "c": 6.873, "beta": 106.64}, "sites": [["In", "4i", 0.1948, 0, 0.2923], ["V", "4i", 0.0944, 0, 0.7224], ["O", "4i", 0.0439, 0, 0.3523], ["O", "4i", 0.1299, 0, -0.0266], ["O", "4i", 0.2397, 0, 0.6473], ["O", "4i", 0.3824, 0, 0.3101]], "relaxed_in": "r²SCAN", "starting_structure": "a guess, made by putting other elements into a known structure and scaling its cell"}, "values": {"static_permittivity": null, "electronic_permittivity": 5.11, "ionic_permittivity": null, "refractive_index": 2.26, "principal_refractive_indices": [2.026, 2.213, 2.515], "birefringence": 0.49, "reflectance_below_the_gap": 0.149, "electronic_polarisability_Å3_per_formula_unit": 10.8, "static_permittivity_tensor": null, "electronic_permittivity_tensor": [[4.66, 0, 0.36], [0, 6.33, 0], [0.36, 0, 4.34]], "born_charges_e": [{"site": "In", "mean": 3.78, "tensor": [[4.2, 0, -0.14], [0, 3.11, 0], [0.2, 0, 4.04]]}, {"site": "V", "mean": 6.03, "tensor": [[4.76, 0, 1.26], [0, 8.83, 0], [0.74, 0, 4.49]]}, {"site": "O1", "mean": -2.28, "tensor": [[-3.98, 0, -0.85], [0, -1.16, 0], [-0.87, 0, -1.69]]}, {"site": "O2", "mean": -2.03, "tensor": [[-0.73, 0, -0.53], [0, -1.22, 0], [-0.16, 0, -4.15]]}, {"site": "O3", "mean": -2.38, "tensor": [[-2.78, 0, 0.3], [0, -2.49, 0], [0.04, 0, -1.87]]}, {"site": "O4", "mean": -3.12, "tensor": [[-1.47, 0, -0.03], [0, -7.07, 0], [0.06, 0, -0.83]]}], "infrared_active_frequencies_cm-1": [-261, 129, 171, 194, 239, 256, 295, 316, 406, 425, 452, 463, 724, 845, 937], "permittivity_that_each_adds": null, "other_optical_frequencies_cm-1": [-249, 103, 111, 116, 140, 201, 224, 241, 277, 319, 376, 407, 455, 464, 476, 755, 819, 935], "highest_polar_longitudinal_frequency_cm-1": 1030}, "measured": ["Measured on InVO4 (Cmcm): highest zone-centre phonon 918 cm⁻¹ (Raman)."], "ground_state": {"method": "r²SCAN", "program": "dft", "energy_above_hull_meV_per_atom": 112, "magnetic_order": "none"}, "notes_on_the_results": {"notes": ["The static permittivity is too unsure to count as a result. A vibration at Γ is imaginary, at 261i cm⁻¹, so in r²SCAN the crystal would distort, unless zero-point motion or heat holds it. The ions' response holds only at a minimum. Moving the atoms along the vibration at 261i cm⁻¹ would lower the space group to C2. From the electrons and the real vibrations alone, the static permittivity would be 17.5 along b, and from 12.4 to 20.6 in the plane of a and c, with a mean of 16.8. That leaves out a polar vibration that came out imaginary or at zero, so a real crystal's value may be far higher for a field along that vibration's dipole.", "The lowest optical vibration's kinetic energy is 65% V and 33% O, and the highest one's 86% O and 14% V.", "By site, the lowest vibration's kinetic energy is 65% V and 23% O4.", "The structure's symmetry forbids piezoelectricity.", "The remaining notes are on the crystal's structure and ground state.", "The crystal lies 112 meV per atom above another structure of this formula, a measured one (COD 2106117) in space group Cmcm."]}, "run_times": {"this_property": ["r²SCAN DFPT Γ-point phonons, permittivity and Born charges with their ground state (12 atoms, 108 k-points, further k-points of its own for the field's response): 34 s on 16 vCPUs (Intel Xeon)."]}}